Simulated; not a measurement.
{"formula": "ScAu2Zn2Ga2", "space_group": "R-3m", "property": "electric field gradients and quadrupole couplings", "method": {"name": "r²SCAN", "program": "dft", "known_error": "These runs use's own PAW data, which differ from the ground state's."}, "notes": ["The gradients are for atoms at rest. Vzz is the tensor's principal value of largest size. A coupling is the size of eQVzz/h, for the isotope's tabulated quadrupole moment Q (Stone, IAEA, INDC(NDS)-0833, 2021).", "Spin–orbit coupling is left out, which can move the gradients at and beside Au. In our tests it moved some heavy elements' by next to nothing, and Bi's in Bi₂Se₃ by over half."], "caution": "Some of these results are doubtful; see the notes after them.", "values": {"sites": {"Sc": {"Vzz_1e21_V_per_m2": -0.37, "asymmetry": 0.0, "isotope": "45Sc", "quadrupole_coupling_size_MHz": 1.95, "highest_NQR_line_MHz": 0.418}, "Au": {"Vzz_1e21_V_per_m2": 9.11, "asymmetry": 0.0, "Vzz_axis": "along c (towards a neighbouring Zn)", "isotope": "197Au", "quadrupole_coupling_size_MHz": 120, "highest_NQR_line_MHz": 60.2}, "Zn": {"Vzz_1e21_V_per_m2": -3.15, "asymmetry": 0.0, "isotope": "67Zn", "quadrupole_coupling_size_MHz": 9.3, "highest_NQR_line_MHz": 2.79}, "Ga": {"Vzz_1e21_V_per_m2": 12.7, "asymmetry": 0.0, "isotope": "69Ga", "quadrupole_coupling_size_MHz": 52.6, "highest_NQR_line_MHz": 26.3}}}, "structure": {"cell": {"a": 4.398, "c": 21.72}, "sites": [["Sc", "3a", 0, 0, 0], ["Au", "6c", 0, 0, 0.2542], ["Zn", "6c", 0, 0, 0.1341], ["Ga", "6c", 0, 0, 0.395]], "relaxed_in": "r²SCAN", "starting_structure": "a calculated one from the Alexandria database"}, "ground_state": {"method": "r²SCAN", "program": "dft", "energy_above_hull_meV_per_atom": 26, "magnetic_order": "none"}, "notes_on_the_results": {"notes": ["At Au, a coarser mesh of k-points changes the gradient by 10%.", "By Löwdin's projections in the DFT code, Au's d orbitals hold 9.59 electrons, and dxy + dx²−y² − (dxz + dyz)/2 − dz² is −0.03, with z along the axis of Vzz. These counts move charge from anions to cations, so they compare only between sites with like neighbours, and to about 0.03 electron. A positive imbalance makes Vzz more positive, but uneven p orbitals, which aren't counted, often outweigh it.", "The gradient at Au is less sure than the known error says. Those of linear gold(I) were 11 to 38% too small, and those of square-planar gold(III) up to 1.9 mm/s off, most of all where the measured one is near zero.", "At Sc, Zn and Ga, a coarser mesh of k-points may change the gradient by up to a quarter, or by 0.04 × 10²¹ V/m² where it is small."]}, "run_times": {"this_property": ["r²SCAN single point with electric field gradients (7 atoms, 4,000 k-points): 79 s on 4 vCPUs (Intel Xeon).", "r²SCAN single point with electric field gradients on a coarser k-mesh as a check (7 atoms, 1,728 k-points): 22 s on 4 vCPUs (Intel Xeon).", "r²SCAN single point (7 atoms, 864 k-points): 24 s on 4 vCPUs (AMD EPYC).", "Together these used 8.3 vCPU-minutes."]}}